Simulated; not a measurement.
{"formula": "Ca2RuO4", "space_group": "P2_1/c", "property": "vacancy", "of": {"defect": "Ca vacancy", "charge": 0}, "method": {"name": "r²SCAN supercell, relaxed in a fixed cell", "program": "dft", "known_error": "In 25 pure metals the vacancy's energy was 0.3 eV from the measured one on average and up to 1.1 eV off; no alloy or metallic compound was checked, and of magnetic compounds only two oxides, whose O vacancies were 0.3 and 0.9 eV too high."}, "notes": ["It is in a ferromagnetic supercell of 112 atoms that repeats every 8.5 Å.", "In the compound the chemical potential of Ca is at most its element's, and wherever it is lower, the vacancy costs less by as much.", "The remaining notes are on the crystal's structure and ground state.", "Without a U, r²SCAN can turn an insulating oxide or halide with moments into a metal.", "r²SCAN can give a metal moments that are too large, or that the real one lacks, and can choose the wrong order."], "caution": "The crystal's structure or ground state is in some doubt; see the notes after the results.", "values": {"formation_energy_with_its_atom_put_in_its_element_eV": 5.79, "the_same_with_no_atom_moved_eV": 6.99, "element_as": "fcc Ca (space group Fm-3m)", "change_of_net_moment_muB": 2.0}, "structure": {"cell": {"a": 6.587, "b": 5.392, "c": 5.359, "beta": 112.57}, "sites": [["Ca", "4e", 0.3018, 0.0145, 0.6794], ["Ru", "2a", 0, 0, 0], ["O", "4e", 0.04, 0.6962, 0.8229], ["O", "4e", 0.3313, 0.0541, 0.1442]], "relaxed_in": "r²SCAN", "starting_structure": "a calculated one from the Materials Project"}, "ground_state": {"method": "r²SCAN", "program": "dft", "energy_above_hull_meV_per_atom": 24, "magnetic_order": "ferromagnetic"}, "notes_on_the_results": {"notes": ["A magnetic order or a slight distortion makes its Ca atoms unlike, and this is the cheapest that was calculated.", "Relaxing moves the nearest atoms: 5 O by between 0.05 Å inwards and 0.37 Å outwards. The only distance that shortens by 0.4 Å or more, to under 3.6 Å, is Ca–O, from 3.08 to 2.63 Å.", "A learned potential (PET-OMat) gave DFT its first guesses, and found no other low minimum by pushing the atoms around this vacancy. From the undistorted crystal, DFT reached the same energy. Also relaxed: another Ca, 0.02 eV higher (its largest move is O's 0.35 Å and its shortest new contact is Ca–O at 2.65 Å).", "The remaining notes are on the crystal's structure and ground state.", "The crystal's relaxation began in space group Cmce with 14 atoms in the primitive cell, and didn't keep that symmetry.", "The gap depends on the magnetic order: on the k-points of the final runs in r²SCAN, an order with opposed spins at +6.4 meV per Ru has a gap of about 0.6 eV, where the given order has none.", "The ground state leaves out spin–orbit coupling, which is strong on Ru, and can change or remove the moments, and with them the order and any gap."]}, "run_times": {"this_property": ["Choice of a supercell: 2 s on 16 vCPUs (AMD EPYC).", "The learned potential PET-OMat, relaxations of a supercell with a vacancy (111 atoms, 2 defect positions): 2.5 min on 16 vCPUs (AMD EPYC).", "r²SCAN relaxation in a fixed cell, 5 runs (12 k-points, spin-polarised): from 4.2 min (112 atoms, 5 steps) to 6.4 min (111 atoms, 6 steps) on 16 vCPUs (AMD EPYC), summing to 27 min.", "r²SCAN single point (56 atoms, 210 k-points, spin-polarised): 16 s on one H100 GPU.", "r²SCAN single point (56 atoms, 24 k-points, spin-polarised): 85 s on 4 vCPUs (AMD EPYC 9R45).", "r²SCAN single point, 2 runs (111 atoms, 12 k-points, spin-polarised): 3.1 to 6.3 min each on 16 vCPUs.", "r²SCAN single point, 2 runs (111 atoms, 105 k-points, spin-polarised): 13 to 15 min each on 32 vCPUs (AMD EPYC).", "Together these used 25 vCPU-hours and 16 s of an H100.", "Its runs, timed or not, include those on the perfect crystal, but not any shared ones behind its element's energy."]}}